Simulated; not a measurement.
{"formula": "Mn3VSe4", "space_group": "Cmm2", "property": "Bader charges", "method": {"name": "r²SCAN+rVV10, with Bader's analysis of the density", "program": "our DFT code", "known_error": "In our tests on over 100 crystals, our DFT code's and VASP's mean charges of an element differed by 0.01 e in the median, and by about 0.3 e at most, in perchlorates, where our DFT code's match a calculation with all the electrons."}, "notes": ["A Bader charge is not an oxidation state: in a salt it's usually smaller, and in an alloy it also counts how the atoms share the space.", "Our own script averages the atoms' charges, and gives any maximum of the density on a bond between two like atoms of a non-metal or metalloid to those atoms.", "The remaining notes are on the crystal's structure and ground state.", "Without a U, the gap in r²SCAN+rVV10 of a compound with moments on an open d shell can be several times too narrow.", "r²SCAN+rVV10 can choose the wrong magnetic order, or give one to a crystal that really has none."], "values": {"mean_charges_e": {"Mn": 1.02, "V": 1.1, "Se": -1.04}, "mean_basin_volumes_Å3": {"Mn": 14.7, "V": 12.4, "Se": 35.0}}, "structure": {"cell": {"a": 8.12, "b": 8.454, "c": 5.735}, "sites": [["Mn", "2a", 0, 0, 0], ["Mn", "4c", 0.25, 0.25, 0.4669], ["V", "2a", 0, 0, 0.4807], ["Se", "4d", 0.2578, 0, 0.2345], ["Se", "4e", 0, 0.2395, 0.7281]], "relaxed_in": "r²SCAN+rVV10", "starting_structure": "a calculated one from the Alexandria database"}, "ground_state": {"method": "r²SCAN+rVV10", "program": "our DFT code", "energy_above_hull_meV_per_atom": null, "magnetic_order": "antiferromagnetic"}, "notes_on_the_results": {"notes": ["The remaining notes are on the crystal's structure and ground state.", "The crystal's relaxation began in space group P-43m with 8 atoms in the primitive cell, and didn't keep that symmetry.", "The d electrons can settle in several states here, and a plain start needn't reach the lowest. So after a first relaxation and search of the magnetic orders, our DFT code searched for it, on coarse settings and with no symmetry imposed. The r²SCAN+rVV10 structure and order were then found again, starting from that search's orbitals. A lower state may still exist, as in a larger cell. The crystal isn't compared with competing phases, since their orbitals weren't searched in that way."]}, "run_times": {"this_property": ["Our DFT code, r²SCAN+rVV10 single point with Bader charges (16 atoms, 128 k-points, spin-polarised): 21 min on 4 vCPUs (Intel Xeon)."]}}